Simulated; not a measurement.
{"formula": "WP2O7", "space_group": "P2_1", "property": "relaxed structure and formation energy", "method": {"name": "r²SCAN+U (U = 3 eV on W)", "program": "dft", "known_error": "On oxides and halides with a U in our tests, it missed measured formation enthalpies by 0.03 eV per atom and volumes by 1% on average. Its competing phases and elements may have used any of our builds. Put on one zero, their energies agreed within 0.13 meV per atom in nine of ten, but about one magnetic run in fifty ended in another state."}, "notes": ["A learned potential took the relaxation's first steps, and DFT finished it. No distortion of lower symmetry was looked for, except any that an order of spins or orbitals brings, so the crystal may be unstable against one.", "The values with spin–orbit coupling rest on a further run, with no atom moved and the spins started along c. All the others leave it out.", "The hull is built from a list of measured and predicted phases of these elements, in the same method. Most of those were relaxed by a learned potential and then loosely by DFT, which in a few left the potential's cell as it was.", "The energies of the metals with a U, and of O₂, F₂ and Cl₂, each have a shift that is fitted to measured formation enthalpies.", "A label such as P1 counts that element's sites, in the structure's order.", "The formation energy is relative to W's fitted energy, black P (measured enthalpies usually start from red P or else from white P, which lies higher) and O₂'s fitted energy.", "The relaxed crystal is itself among the listed phases, one from the Materials Project.", "The formation energy isn't corrected for spin–orbit coupling.", "The gap in r²SCAN+U may be too narrow, but a U on Mo or W can also open a gap in a crystal that is really a metal.", "The magnetic orders were compared without spin–orbit coupling, which is strong on W, and can change which is lowest.", "r²SCAN+U can choose the wrong magnetic order, or give one to a crystal that really has none."], "caution": "Some of these results are doubtful; see the notes after them.", "structure": {"cell": {"a": 4.927, "b": 8.355, "c": 7.032, "beta": 106.75}, "sites": [["W", "2a", 0.219, 0, 0.2288], ["P", "2a", 0.2359, 0.7363, 0.6109], ["P", "2a", 0.3852, 0.3106, 0.0026], ["O", "2a", -0.0089, 0.6797, 0.6843], ["O", "2a", 0.1349, 0.838, 0.4294], ["O", "2a", 0.1475, 0.4328, 0.9628], ["O", "2a", 0.2869, 0.1399, 0.004], ["O", "2a", 0.4233, 0.8534, 0.7788], ["O", "2a", 0.4245, 0.5955, 0.5889], ["O", "2a", 0.4342, 0.8273, 0.14]], "relaxed_in": "r²SCAN+U (U = 3 eV on W)", "before_relaxation": {"source": "a calculated one from the Alexandria database", "space_group": "P2_1", "cell": {"a": 5.009, "b": 8.519, "c": 7.103, "beta": 106.15}, "sites": [["W", "2a", 0.2168, 0, 0.2288], ["P", "2a", 0.2449, 0.7361, 0.6131], ["P", "2a", 0.3817, 0.3097, 0.002], ["O", "2a", 0.003, 0.6763, 0.6852], ["O", "2a", 0.1444, 0.8386, 0.4347], ["O", "2a", 0.1448, 0.429, 0.9653], ["O", "2a", 0.2852, 0.1407, 0.003], ["O", "2a", 0.4273, 0.8518, 0.7811], ["O", "2a", 0.434, 0.5991, 0.5869], ["O", "2a", 0.4405, 0.8289, 0.1415]]}}, "values": {"formation_energy_eV_per_atom": -2.334, "energy_above_hull_meV_per_atom": 0, "band_gap_eV": 2.1, "gap_is_direct": false, "least_direct_gap_eV": 2.13, "density_g_per_cm3": 4.29, "volume_Å3_per_atom": 13.86, "magnetic_order": "ferromagnetic", "kind_of_order_is_decided_in_this_method": false, "net_moment_μB_per_formula_unit": 2.0, "band_gap_with_spin_orbit_eV": 2.07, "dimensions_of_bonding": 3, "is_polar": true, "nearest_neighbours_Å": {"P–O": 1.49, "W–O": 1.99}, "neighbours": {"W": "6 O at 1.99 to 2.08 Å [WO₆ octahedron, angles 87 to 98°]", "P1 and P2": "4 O at 1.49 to 1.60 Å", "O1, O2, O3, O4, O6 and O7": "1 P at 1.49 to 1.53 Å and 1 W at 1.99 to 2.08 Å (P–O–W 132 to 150°)", "O5": "2 P at 1.60 Å (129° apart)"}, "lowest_mixture_of_other_formulas": [{"formula": "W2(PO4)3", "space_group": "R-3", "share_of_atoms": 0.708, "formation_energy_eV_per_atom": -2.326, "structure_is_from": "the Materials Project"}, {"formula": "WP4O12", "space_group": "C2/c", "share_of_atoms": 0.283, "formation_energy_eV_per_atom": -2.279, "structure_is_from": "the Materials Project"}, {"formula": "P", "share_of_atoms": 0.008}], "energy_above_that_mixture_meV_per_atom": -41}, "measured": ["Measured on P2WO7 (Pa-3): volume 12.56 Å³/atom (diffraction)."], "notes_on_the_results": {"notes": ["Through its 6 O, W shares corners with 6 P. Through its 4 O, each P shares corners with 3 W and 1 P (P–O–P 129°).", "Another structure of this formula, one from the Materials Project in space group Pa-3, lies 38 meV per atom above the crystal.", "The magnetic order is undecided, since the lowest states are too close to rank with confidence.", "The gap depends on the order: in r²SCAN+U and on the same k-points, another state, with opposed spins and no net moment, has a gap that is 0.08 eV wider.", "Occupations of the d shells' natural orbitals, out of 1 for each spin, with U = 3 eV on W: W, majority 0.98 × 2, 0.32, 0.28, 0.22 and minority 0.29, 0.27, 0.17, 0.13, 0.12.", "The electrons with a U may settle in several states, and this is the lowest that a search found in this cell.", "The band gap is indirect, from the zone-boundary point k = (0.5, 0, 0) to the zone-boundary point k = (0, 0, 0.5). Both edges of the gap belong to the majority spin. The least direct gap within one spin lies at Γ. Here k is in the reciprocal axes of the conventional cell."]}, "run_times": {"relaxation_and_ground_state": ["The learned potential PET-MAD, first guess at the structure, which DFT may not use (20 atoms): 19 s on 4 vCPUs (AMD EPYC).", "r²SCAN+U single point, 8 runs (20 atoms): from 15 s (20 k-points, spin-polarised, light settings) to 35 s (36 k-points, spin-polarised) on 4 vCPUs (AMD EPYC), summing to 3.4 min.", "r²SCAN+U single point, 18 runs (spin-polarised): from 9 s (20 atoms, 48 k-points, light settings) to 4.3 min (80 atoms, 48 k-points) on 16 vCPUs, summing to 9.9 min.", "r²SCAN+U search for the lowest filling of the orbitals, 2 runs (20 atoms, 12 k-points, spin-polarised, light settings): 17 s to 3.5 min each on 4 vCPUs (AMD EPYC).", "r²SCAN+U relaxation (20 atoms, 36 k-points, spin-polarised, 8 steps): 33 s on 16 vCPUs (AMD EPYC).", "r²SCAN+U single point with band energies, 3 runs (20 atoms, spin-polarised): from 11 s (24 k-points, bands at 17 k-points) to 42 s (192 k-points, bands at 85 k-points) on 16 vCPUs (AMD EPYC), summing to 87 s.", "r²SCAN+U+SOC single point with band energies (20 atoms, 24 k-points, bands at 17 k-points): 30 s on 16 vCPUs (AMD EPYC).", "Together these used 3.8 vCPU-hours."]}}